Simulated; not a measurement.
{"formula": "Co2AuTa4Se12", "space_group": "C2/m", "property": "electric field gradients and quadrupole couplings", "method": {"name": "r²SCAN+rVV10", "program": "dft", "known_error": "These runs use's own PAW data, which differ from the ground state's."}, "notes": ["The gradients are for atoms at rest. Vzz is the tensor's principal value of largest size. A coupling is the size of eQVzz/h, for the isotope's tabulated quadrupole moment Q (Stone, IAEA, INDC(NDS)-0833, 2021). A site's number counts its element's sites in the structure's order.", "Spin–orbit coupling is left out, which can move the gradients at and beside Au and Ta. In our tests it moved some heavy elements' by next to nothing, and Bi's in Bi₂Se₃ by over half."], "caution": "Some of these results are doubtful; see the notes after them.", "structure": {"cell": {"a": 13.087, "b": 3.413, "c": 19.275, "beta": 108.53}, "sites": [["Co", "4i", 0.2293, 0, 0.2823], ["Au", "2a", 0, 0, 0], ["Ta", "4i", 0.2571, 0, 0.5922], ["Ta", "4i", 0.3742, 0, 0.8457], ["Se", "4i", 0.0336, 0, 0.8794], ["Se", "4i", 0.1283, 0, 0.4525], ["Se", "4i", 0.1949, 0, 0.0771], ["Se", "4i", 0.1835, 0, 0.7627], ["Se", "4i", 0.3768, 0, 0.3915], ["Se", "4i", 0.4007, 0, 0.7171]], "relaxed_in": "r²SCAN+rVV10", "starting_structure": "a guess, made by putting other elements into another crystal's structure, and relaxing or resizing it with learned potentials"}, "values": {"sites": {"Co": {"Vzz_1e21_V_per_m2": -5.48, "asymmetry": 0.44, "isotope": "59Co", "quadrupole_coupling_size_MHz": 55.7, "highest_NQR_line_MHz": 11.7}, "Au": {"Vzz_1e21_V_per_m2": 15.0, "asymmetry": 0.11, "Vzz_axis": "along b", "isotope": "197Au", "quadrupole_coupling_size_MHz": 199, "highest_NQR_line_MHz": 99.5}, "Ta1": {"Vzz_1e21_V_per_m2": -14.9, "asymmetry": 0.99, "isotope": "181Ta", "quadrupole_coupling_size_MHz": 1144, "highest_NQR_line_MHz": 219}, "Ta2": {"Vzz_1e21_V_per_m2": -18.8, "asymmetry": 0.98, "isotope": "181Ta", "quadrupole_coupling_size_MHz": 1437, "highest_NQR_line_MHz": 276}, "Se1": {"Vzz_1e21_V_per_m2": 25.3, "asymmetry": 0.01}, "Se2": {"Vzz_1e21_V_per_m2": -5.38, "asymmetry": 0.16}, "Se3": {"Vzz_1e21_V_per_m2": 25.1, "asymmetry": 0.22}, "Se4": {"Vzz_1e21_V_per_m2": -16.5, "asymmetry": 0.32}, "Se5": {"Vzz_1e21_V_per_m2": 16.7, "asymmetry": 0.38}, "Se6": {"Vzz_1e21_V_per_m2": 8.35, "asymmetry": 0.5}}}, "ground_state": {"method": "r²SCAN+rVV10", "program": "dft", "energy_above_hull_meV_per_atom": 7, "magnetic_order": "none"}, "notes_on_the_results": {"notes": ["At Au, a coarser mesh of k-points changes the gradient by 10%.", "By Löwdin's projections in the DFT code, Au's d orbitals hold 9.47 electrons, and dxy + dx²−y² − (dxz + dyz)/2 − dz² is −0.31, with z along the axis of Vzz. These counts move charge from anions to cations, so they compare only between sites with like neighbours, and to about 0.03 electron. A positive imbalance makes Vzz more positive, but uneven p orbitals, which aren't counted, often outweigh it.", "The gradient at Au is less sure than the known error says. Those of linear gold(I) were 11 to 38% too small, and those of square-planar gold(III) up to 1.9 mm/s off, most of all where the measured one is near zero.", "At Co, Ta1, Ta2, Se1, Se2, Se3, Se4, Se5 and Se6, a coarser mesh of k-points may change the gradient by up to a quarter, or by 0.04 × 10²¹ V/m² where it is small.", "Where the asymmetry is near 1, Vzz's sign and axis say little."]}, "run_times": {"this_property": ["r²SCAN+rVV10 single point with electric field gradients (19 atoms, 480 k-points): 61 s on 16 vCPUs (Intel Xeon).", "r²SCAN+rVV10 single point with electric field gradients on a coarser k-mesh as a check (19 atoms, 216 k-points): 4.2 min on 4 vCPUs (Intel Xeon).", "r²SCAN+rVV10 single point (19 atoms, 216 k-points): 33 s on 16 vCPUs (AMD EPYC).", "Together these used 42 vCPU-minutes."]}}